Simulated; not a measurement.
{"material": "amorphous SiO₂", "defect": "Se in place of O", "method": "These results are calculated by density functional theory, in the hybrid HSE06 unless a key names another functional. The film is modelled by 6 periodic cells, with no surface, which were chosen from 12 for a low energy, a wide gap and few dangling bonds. First the learned potential PET-MAD-S 1.6 quenched them from the melt at about 80 K/ps, with springs to keep hot anions from pairing. r²SCAN then aged each by keeping whichever of over 100 local disturbances lowered it, and r²SCAN+rVV10 relaxed it to zero stress. Plain r²SCAN then relaxed its atoms once more. Each site is a random O atom of a cell. The film only relaxes about the defect, and isn't melted or annealed with it, so an impurity that was there during growth may be bonded otherwise. Our plane-wave PAW DFT code relaxed each charge at fixed volume and spin, first in r²SCAN (500 eV) from distorted starts and from the neighbouring charges' structures, and then in HSE06 (450 eV) from the best of those, at the k-point (¼, ¼, ¼), with Γ too for the band edges. Spin–orbit coupling and zero-point motion are left out. Charged cells have Kumagai and Oba's correction, and vertical levels that of Gake et al., both in our own code, with the film's dielectric constants from perturbation theory in r²SCAN, at Γ in one to three of its cells.", "known_error": "In our tests, mostly on vacancies, H and main-group guests in oxides and nitrides, a site's thermodynamic level in HSE06 moved by 0.05 eV in VASP at the same structures (root mean square), by 0.2 in a cell four times as large, and by 0.2 with 60% more starts, which moved a mean of six sites by 0.1. Most hardly moved, and a few by 1 eV or more. Those starts moved HSE06's vertical levels by 0.4 eV, and formation energies in both HSE06 and r²SCAN by 0.2, apart from two sites in Si₃N₄. Where we compared them, HSE06's gaps of such cells lay from about 1.5 eV under measured ones (SiO₂ and AlN) to about 1 over (Nb₂O₅), so whether a level near an edge is in a real film's gap isn't settled.", "check_against_measurements": "In HSE06, eleven vertical levels in amorphous oxides were 0.9 eV from measured absorption, photoemission and detrapping energies (root mean square), which misses our bar of 0.6, though an absorption also has the attraction that these leave out. The error in a change was 1.2 eV, against 2.1 for predicting none. HSE06's thermodynamic levels in two silicate glasses failed against redox potentials in melts: under 80% of pairs were in order, and changes were worse than predicting none. A melt compensates each charge and these cells don't, and the errors follow the defect's charge, by about 1 eV for each unit.", "warnings": ["Some of these results are doubtful; see the notes after them."], "definitions": "A level is the Fermi level at which two relaxed charges are equal in energy, whatever barrier lies between them. A vertical level keeps the atoms of its first charge, and has no attraction between electron and hole. Each method's edges are its own highest filled and lowest empty levels of the same cell with nothing added. They can be tail states, and they and the film's own traps can lie on the miscoordinated atoms that a fast quench leaves. U is the level at which a charge gains an electron less that at which it loses one. It is given only at sites where every carrier is on or beside the defect, so its mean needn't be the difference of the mean levels. A carrier counts as spread if under about half of it lies in a sphere of 15 atoms' volume. So small a cell can't hold a shallow, hydrogen-like state. A state with no unpaired electron is spin-restricted. Each method has its own state of each charge, which is the lowest that it found, except that one with a spread carrier has to be 0.7 eV lower to count, and one with a carrier trapped elsewhere 0.5 eV. Charges that weren't tried can be lower, as the film itself can trap further carriers. A bond is any contact within 0.45 Å of the covalent radii's sum that no third atom bridges at over 80°. Formation energies have the Fermi level at the method's own valence edge, and exchange atoms with trigonal Se and O₂ molecules. They leave out what the glass itself gained, where undoing the defect shows a gain.", "charges_tried": ["+2", "+1", "0", "−1"], "sites": 6, "levels": [{"charges": "+2/+1", "above_valence_edge_in_hse06_ev": {"mean": 0.49, "standard_deviation": 0.46, "sites": 6}, "below_conduction_edge_in_hse06_ev": {"mean": 7.01, "standard_deviation": 0.46, "sites": 6}, "above_valence_edge_by_site_in_hse06_ev": [0.4, 0.64, -0.07, 0.34, 0.31, 1.31], "above_valence_edge_in_r2scan_ev": {"mean": -0.45, "standard_deviation": 0.48, "sites": 6}, "notes_on_hse06": ["At 1 of the 6 sites it lies below the valence edge, so charge +2 is at best metastable."]}, {"charges": "+1/0", "above_valence_edge_in_hse06_ev": {"mean": 1.93, "standard_deviation": 0.15, "sites": 6}, "below_conduction_edge_in_hse06_ev": {"mean": 5.56, "standard_deviation": 0.14, "sites": 6}, "above_valence_edge_by_site_in_hse06_ev": [2.07, 1.92, 1.81, 1.76, 1.88, 2.16], "above_valence_edge_in_r2scan_ev": {"mean": 1.09, "standard_deviation": 0.14, "sites": 6}}, {"charges": "0/−1", "above_valence_edge_in_hse06_ev": {"mean": 7.38, "standard_deviation": 0.25, "sites": 6}, "below_conduction_edge_in_hse06_ev": {"mean": 0.12, "standard_deviation": 0.24, "sites": 6}, "above_valence_edge_by_site_in_hse06_ev": [7.44, 7.53, 7.2, 6.98, 7.46, 7.65], "above_valence_edge_in_r2scan_ev": {"mean": 6.39, "standard_deviation": 0.24, "sites": 6}, "notes_on_hse06": ["At 3 of the 6 sites it lies above the conduction edge, so charge −1 is at best metastable."]}], "vertical_levels": [{"from_charge": "+2", "to_charge": "+1", "above_valence_edge_in_hse06_ev": {"mean": 3.57, "standard_deviation": 0.42, "sites": 6}, "below_conduction_edge_in_hse06_ev": {"mean": 3.92, "standard_deviation": 0.43, "sites": 6}, "above_valence_edge_by_site_in_hse06_ev": [3.21, 3.88, 3.84, 3.26, 3.12, 4.11]}, {"from_charge": "+1", "to_charge": "+2", "above_valence_edge_in_hse06_ev": {"mean": -0.6, "standard_deviation": 1.0, "sites": 2}, "below_conduction_edge_in_hse06_ev": {"mean": 8.12, "standard_deviation": 1.06, "sites": 2}, "above_valence_edge_by_site_in_hse06_ev": [-1.31, null, null, null, null, 0.11], "notes_on_hse06": ["At 1 of the 6 sites it lies within the valence band.", "At 4 of the 6 sites there is no value, as a carrier lay away from the defect, the orbital nearest the gap wasn't the defect's, the changed state wasn't found on it, or a calculation failed. The mean leaves such sites out."]}, {"from_charge": "+1", "to_charge": "0", "above_valence_edge_in_hse06_ev": {"mean": 3.24, "standard_deviation": 0.57, "sites": 6}, "below_conduction_edge_in_hse06_ev": {"mean": 4.25, "standard_deviation": 0.57, "sites": 6}, "above_valence_edge_by_site_in_hse06_ev": [3.18, 3.11, 2.89, 2.93, 2.97, 4.38]}, {"from_charge": "0", "to_charge": "+1", "above_valence_edge_in_hse06_ev": {"mean": 0.84, "standard_deviation": 0.14, "sites": 6}, "below_conduction_edge_in_hse06_ev": {"mean": 6.65, "standard_deviation": 0.12, "sites": 6}, "above_valence_edge_by_site_in_hse06_ev": [1.0, 0.81, 0.76, 0.64, 0.83, 1.0]}, {"from_charge": "−1", "to_charge": "0", "above_valence_edge_in_hse06_ev": {"mean": 5.03, "standard_deviation": 0.25, "sites": 6}, "below_conduction_edge_in_hse06_ev": {"mean": 2.46, "standard_deviation": 0.26, "sites": 6}, "above_valence_edge_by_site_in_hse06_ev": [5.05, 4.98, 4.83, 4.7, 5.3, 5.33]}], "u_by_charge_in_hse06_ev": {"+1": {"mean": 1.45, "standard_deviation": 0.36, "sites": 6}, "0": {"mean": 5.44, "standard_deviation": 0.15, "sites": 6}}, "states_in_hse06": [{"charge": "+2", "sites_by_where_its_carriers_lie": {"on or beside the defect": 6}, "sites_where_it_is_the_lowest_of_the_charges_tried_somewhere_in_the_gap": 5, "sites_by_unpaired_electrons": {"0": 6}, "sites_with_a_new_bond_between_anions": {"O–Se": 6}, "bonds_of_the_added_Se": {"Si": {"mean_number": 1.5, "mean_length_angstrom": 2.36}, "O": {"mean_number": 1.0, "mean_length_angstrom": 1.98}}, "formation_energy_in_r2scan_ev": {"mean": 3.63, "standard_deviation": 0.51, "sites": 6}}, {"charge": "+1", "sites_by_where_its_carriers_lie": {"on or beside the defect": 6}, "sites_where_it_is_the_lowest_of_the_charges_tried_somewhere_in_the_gap": 6, "sites_by_unpaired_electrons": {"1": 6}, "sites_by_element_with_most_spin": {"Se": 6}, "spin_on_the_added_Se_where_the_state_has_unpaired_electrons": {"mean": 0.84, "standard_deviation": 0.03, "sites": 6}, "bonds_of_the_added_Se": {"Si": {"mean_number": 1.8, "mean_length_angstrom": 2.34}}, "formation_energy_in_r2scan_ev": {"mean": 3.19, "standard_deviation": 0.25, "sites": 6}}, {"charge": "0", "sites_where_it_is_the_lowest_of_the_charges_tried_somewhere_in_the_gap": 6, "sites_by_unpaired_electrons": {"0": 6}, "bonds_of_the_added_Se": {"Si": {"mean_number": 2.0, "mean_length_angstrom": 2.24}}, "formation_energy_in_r2scan_ev": {"mean": 4.28, "standard_deviation": 0.31, "sites": 6}}, {"charge": "−1", "sites_by_where_its_carriers_lie": {"on or beside the defect": 6}, "sites_where_it_is_the_lowest_of_the_charges_tried_somewhere_in_the_gap": 3, "sites_by_unpaired_electrons": {"1": 6}, "sites_by_element_with_most_spin": {"Si": 6}, "spin_on_the_added_Se_where_the_state_has_unpaired_electrons": {"mean": 0.27, "standard_deviation": 0.05, "sites": 6}, "bonds_of_the_added_Se": {"Si": {"mean_number": 1.8, "mean_length_angstrom": 2.38}}, "formation_energy_in_r2scan_ev": {"mean": 10.67, "standard_deviation": 0.4, "sites": 6}}], "film": {"cells": 6, "atoms_in_a_cell": {"O": 72, "Si": 36}, "atoms_of_all_its_cells_by_number_of_bonds_in_r2scan": {"O": {"2": 432}, "Si": {"4": 216}}, "density_in_r2scan_rvv10_g_per_cm3": 2.26, "static_dielectric_constant_in_r2scan": 3.8, "electronic_dielectric_constant_in_r2scan": 2.14, "gap_in_hse06_ev": 7.49, "gap_in_r2scan_ev": 6.37, "cells_found_to_trap_one_hole_stably_with_nothing_added_in_hse06": "2 of 6", "cells_found_to_trap_one_electron_stably_with_nothing_added_in_hse06": "1 of 6"}, "notes_on_the_results": {"warnings": ["HSE06 often shares a hole between two O in silica, as at five of our six sites of Al there, where spin resonance finds it on one."]}, "run_times": ["a batch of r²SCAN relaxations in our DFT code, 92 runs (108 atoms): 15 to 793 s each on 16 vCPUs (AMD EPYC, Intel Xeon).", "a batch of r²SCAN single points in our DFT code, 6 runs (108 atoms): 9 to 12 s each on 16 vCPUs (AMD EPYC).", "a batch of HSE06 relaxations in our DFT code, 40 runs (2 to 108 atoms): 22 to 991 s each on 16 vCPUs (AMD EPYC, Intel Xeon).", "a batch of HSE06 single points in our DFT code, 12 runs (108 atoms): 28 to 730 s each on 16 vCPUs (AMD EPYC)."]}